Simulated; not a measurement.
{"formula": "Mo2SeS3", "space_group": "P-6m2", "property": "surface energy and band edges", "of": {"face": "(0 0 0 1)", "terminations": ["Se, with Mo at 1.69 Å beneath it as cut", "S, with Mo at 1.55 Å, S at 3.09 Å, S at 6.19 Å, Mo at 7.74 Å, S at 9.28 Å and S at 12.38 Å beneath it as cut"]}, "method": {"name": "r²SCAN+rVV10 on a slab, with HSE06 for the band edges that are marked so", "program": "dft", "known_error": "In our tests on ten faces, ionisation energies were on average 0.4 eV off in HSE06 and 0.8 in r²SCAN, and up to 1.1 and 1.7 too low (MgO), and seven faces' affinities 0.3 and 0.4 eV off on average, and up to 0.9 and 1.2; the surface energy is untested."}, "notes": ["Layers, chains or molecules can stay where they began, with forces under the limit, so the outer atoms' moves are unsure.", "The cut breaks no bond between nearest neighbours.", "The slab's two sides differ, so its energy and stress are their means, and any pair of numbers is in the order of the terminations.", "The slab is bare and stoichiometric. A learned potential (PET-OMat) chose its cut, and r²SCAN+rVV10 relaxed it from the crystal's own positions, with its middle held. A reconstruction may have been missed."], "caution": "The crystal's structure or ground state is in some doubt; see the notes after the results.", "values": {"mean_surface_energy_J_per_m2": 0.2, "cleavage_energy_meV_per_A2": 25.2, "ionisation_energy_eV": [5.35, 5.44], "electron_affinity_eV": [4.49, 4.58], "ionisation_energy_hse06_eV": [5.59, 5.65], "electron_affinity_hse06_eV": [4.35, 4.42], "mean_tensile_surface_stress_averaged_over_directions_N_per_m": 0.0, "outer_atoms_move_out_from_slab_middle_A": [{"Se": 0.0}, {"S": 0.0}]}, "structure": {"cell": {"a": 3.204, "c": 25.206}, "sites": [["Mo", "1a", 0, 0, 0], ["Mo", "1b", 0, 0, 0.5], ["Mo", "2h", "1/3", "2/3", 0.2456], ["Se", "2h", "1/3", "2/3", 0.4328], ["S", "2g", 0, 0, 0.1843], ["S", "2g", 0, 0, 0.307], ["S", "2h", "1/3", "2/3", 0.0613]], "relaxed_in": "r²SCAN+rVV10", "starting_structure": "a calculated one from the Alexandria database", "slab": {"atoms": 24, "thickness_A": 50.4, "surface_cell": {"a": 3.2, "b": 3.2, "gamma": 120.0}}}, "ground_state": {"method": "r²SCAN+rVV10", "program": "dft", "energy_above_hull_meV_per_atom": 9, "magnetic_order": "none"}, "notes_on_the_results": {"notes": ["Another cut of this face gives 0.19 J/m², as the mean of its two sides.", "The remaining notes are on the crystal's structure and ground state.", "The crystal's relaxation began in space group P3m1 with 12 atoms in the primitive cell, and ended within 0.03 Å of the higher symmetry of space group P-6m2.", "At its size, the gap in r²SCAN+rVV10 is typically 20 to 40% too narrow, by our tests, and can be under half the real one."]}, "run_times": {"this_property": ["The learned potential PET-OMat, first guess at the structure, which DFT may not use (12 atoms): 8 s on 4 vCPUs (AMD EPYC).", "The learned potential PET-OMat, screening and relaxations of candidate slabs, 2 runs: 1.9 min (at most 200 atoms, 1 face) and 7.4 min (at most 128 atoms, 14 faces) on 16 vCPUs (AMD EPYC).", "r²SCAN+rVV10 single point, 4 runs (24 atoms, 81 k-points, cell with vacuum): 8 to 13 s each on 16 vCPUs (AMD EPYC), summing to 45 s.", "r²SCAN+rVV10 single point, 5 runs (12 atoms): from 7 s (25 k-points, cell with vacuum) to 16 s (162 k-points) on 4 vCPUs (AMD EPYC), summing to 56 s.", "r²SCAN+rVV10 relaxation in a fixed cell, 4 runs (49 k-points, cell with vacuum): from 6 s (12 atoms, 2 steps) to 12 s (24 atoms, 2 steps) on 16 vCPUs (AMD EPYC), summing to 36 s.", "r²SCAN+rVV10 single point with band energies, 2 runs (24 atoms, 81 k-points, bands at 19 k-points, cell with vacuum): 20 s each on 16 vCPUs (AMD EPYC).", "r²SCAN+rVV10 single point with band energies (12 atoms, 162 k-points, bands at 1 k-point): 15 s on 4 vCPUs (AMD EPYC).", "HSE06 single point with band energies (12 atoms, 162 k-points, bands at 2 k-points): 70 s on 16 vCPUs (AMD EPYC).", "HSE06 single point, 3 runs (12 atoms): from 20 s (25 k-points, cell with vacuum) to 86 s (162 k-points) on 16 vCPUs (AMD EPYC), summing to 2.2 min.", "Together these used 4.0 vCPU-hours.", "These runs were for 2 cuts of its faces together."]}}